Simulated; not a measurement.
{"formula": "Ba2CrTiSe6", "space_group": "P-3m1", "property": "electric field gradients and quadrupole couplings", "method": {"name": "r²SCAN+rVV10", "program": "dft", "known_error": "In our tests on 74 crystals, none a known magnet or with a U, 83 quadrupole couplings lay typically 10% from the measured ones, but small ones can be far off, and in four salts with nearly degenerate d orbitals Fe's Mössbauer splittings were mostly 1.6 to 3 times too large."}, "notes": ["The gradients are for atoms at rest. Vzz is the tensor's principal value of largest size. A coupling is the size of eQVzz/h, for the isotope's tabulated quadrupole moment Q (Stone, IAEA, INDC(NDS)-0833, 2021).", "The gradients are those of the magnetic state, whose order, uneven filling of the orbitals or slight distortion can give a site a gradient or an asymmetry that the structure's symmetry forbids. Where it makes a site's atoms differ, the largest is given. An NQR line leaves out the hyperfine field of that order, which would split it.", "The remaining notes are on the crystal's structure and ground state.", "Without a U, r²SCAN+rVV10 can turn an insulating sulfide or selenide with moments into a metal, as r²SCAN did GaV₄S₈ in our tests, though most such metals had no gap in HSE06 either.", "r²SCAN+rVV10 can give a metal moments that are too large, or that the real one lacks, and can choose the wrong order."], "caution": "Some of these results are doubtful; see the notes after them.", "values": {"sites": {"Ba": {"Vzz_1e21_V_per_m2": 4.91, "asymmetry": 0.0, "isotope": "137Ba", "quadrupole_coupling_size_MHz": 28.0, "highest_NQR_line_MHz": 14.0}, "Cr": {"Vzz_1e21_V_per_m2": -1.0, "asymmetry": 0.01, "isotope": "53Cr", "quadrupole_coupling_size_MHz": 3.62, "highest_NQR_line_MHz": 1.81}, "Ti": {"Vzz_1e21_V_per_m2": -2.17, "asymmetry": 0.0, "Vzz_axis": "along c", "isotope": "49Ti", "quadrupole_coupling_size_MHz": 12.9, "highest_NQR_line_MHz": 2.77}, "Se": {"Vzz_1e21_V_per_m2": 7.94, "asymmetry": 0.55}}}, "structure": {"cell": {"a": 6.967, "c": 6.005}, "sites": [["Ba", "2d", "1/3", "2/3", 0.245], ["Cr", "1a", 0, 0, 0], ["Ti", "1b", 0, 0, 0.5], ["Se", "6i", 0.1688, 0.8312, 0.7539]], "relaxed_in": "r²SCAN+rVV10", "starting_structure": "a calculated one, made by putting other elements into a structure from the Materials Project or the Crystallography Open Database and relaxing it with the learned potential PET-OMat"}, "ground_state": {"method": "r²SCAN+rVV10", "program": "dft", "energy_above_hull_meV_per_atom": 41, "magnetic_order": "antiferromagnetic"}, "notes_on_the_results": {"notes": ["At Ba, Cr and Se, a coarser mesh of k-points may change the gradient by up to a quarter, or by 0.04 × 10²¹ V/m² where it is small.", "The remaining notes are on the crystal's structure and ground state.", "A non-collinear magnetic order, of which none was calculated, is likely to be lower."]}, "run_times": {"this_property": ["r²SCAN+rVV10 single point with electric field gradients, 2 runs (20 atoms, spin-polarised): 1.7 min (160 k-points) and 3.7 min (384 k-points) on 16 vCPUs (AMD EPYC)."]}}